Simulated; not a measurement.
{"formula": "MnTaS4", "space_group": "C2/m", "property": "band gap", "method": {"name": "HSE06, without phonons or spin–orbit coupling", "program": "dft", "known_error": "In our tests HSE06 left no gap in two magnets that are measured to have one of about 1 eV or more."}, "notes": ["The calculation keeps the crystal's symmetry, so it could miss a gap that needs orbitals or charges to order, or atoms to pair.", "Spin–orbit coupling, which is left out, can open a gap in a partly filled 4d or 5d shell.", "The remaining notes are on the crystal's structure and ground state.", "Without a U, r²SCAN+rVV10 can turn an insulating sulfide or selenide with moments into a metal, as r²SCAN did GaV₄S₈ in our tests, though most such metals had no gap in HSE06 either.", "r²SCAN+rVV10 can give a metal moments that are too large, or that the real one lacks, and can choose the wrong order."], "values": {"band_gap_eV": 0.0}, "structure": {"cell": {"a": 12.972, "b": 3.45, "c": 5.933, "beta": 117.68}, "sites": [["Mn", "2a", 0, 0, 0], ["Ta", "2d", 0, 0.5, 0.5], ["S", "4i", 0.1234, 0, 0.4504], ["S", "4i", 0.3787, 0, 0.045]], "relaxed_in": "r²SCAN+rVV10", "starting_structure": "a calculated one from the Alexandria database"}, "ground_state": {"method": "r²SCAN+rVV10", "program": "dft", "energy_above_hull_meV_per_atom": 26, "band_gap_eV": 0.0, "band_gap_with_spin_orbit_eV": 0.0, "magnetic_order": "ferromagnetic"}, "notes_on_the_results": {"notes": ["It isn't counted as a half-metal in HSE06: the minority spin has a gap of 0.85 eV, but the Fermi level lies at or beyond its upper edge."]}, "run_times": {"this_property": ["HSE06 single point with band energies, 2 runs (6 atoms, 135 k-points, bands at 12 k-points, spin-polarised): 37 to 44 s each on 16 vCPUs (AMD EPYC).", "PBEsol+U single point, 6 runs (6 atoms, 36 k-points, spin-polarised): 6 to 7 s each on 4 vCPUs (AMD EPYC), summing to 37 s.", "PBEsol+U search for the lowest filling of the orbitals (6 atoms, 36 k-points, spin-polarised, light settings): 13 s on 4 vCPUs (AMD EPYC).", "Together these used 25 vCPU-minutes."]}}